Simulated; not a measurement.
{"formula": "TiBr3", "space_group": "P6_3/mcm", "property": "relaxed structure and formation energy", "method": {"name": "r²SCAN+U+rVV10 (U = 1.4 eV on Ti)", "program": "dft", "known_error": "On oxides and halides with a U in our tests, it missed measured formation enthalpies by 0.03 eV per atom and volumes by 2% on average. Its competing phases and elements may have used any of our builds. Put on one zero, their energies agreed within 0.13 meV per atom in nine of ten, but about one magnetic run in fifty ended in another state."}, "notes": ["A learned potential took the relaxation's first steps, and DFT finished it. No distortion of lower symmetry was looked for, except any that an order of spins or orbitals brings, so the crystal may be unstable against one.", "The hull is built from a list of measured and predicted phases of these elements, in the same method. Most of those were relaxed by a learned potential and then loosely by DFT, which in a few left the potential's cell as it was.", "The energies of the metals with a U, and of O₂, F₂ and Cl₂, each have a shift that is fitted to measured formation enthalpies.", "The formation energy is relative to Ti's fitted energy and solid Br₂.", "Its gap is called direct or indirect in the zone of the magnetic cell, which is twice as large as the crystal's primitive cell and folds its bands.", "In our tests on five chlorides and bromides, the gap in r²SCAN with a U was up to 1.5 eV too narrow.", "r²SCAN+U+rVV10 can choose the wrong magnetic order, or give one to a crystal that really has none.", "A U can give moments to a compound with one d electron that really has none, as it does the metal SrVO₃, and VO₂, whose ions really pair."], "caution": "Some of these results are doubtful; see the notes after them.", "structure": {"cell": {"a": 6.584, "c": 6.174}, "sites": [["Ti", "2b", 0, 0, 0], ["Br", "6g", 0.315, 0, 0.25]], "relaxed_in": "r²SCAN+U+rVV10 (U = 1.4 eV on Ti)", "before_relaxation": {"source": "a calculated one from the Materials Cloud three-dimensional crystals database, as copied in the data set Massive Atomic Diversity", "space_group": "P6_3/mcm", "cell": {"a": 6.715, "c": 5.846}, "sites": [["Ti", "2b", 0, 0, 0], ["Br", "6g", 0.3093, 0, 0.25]]}}, "values": {"formation_energy_eV_per_atom": -1.412, "energy_above_hull_meV_per_atom": 20, "band_gap_eV": 1.54, "gap_is_direct": true, "least_direct_gap_eV": 1.54, "density_g_per_cm3": 4.12, "volume_Å3_per_atom": 28.97, "magnetic_order": "antiferromagnetic", "kind_of_order_is_decided_in_this_method": true, "net_moment_μB_per_formula_unit": 0.0, "dimensions_of_bonding": 1, "is_polar": false, "nearest_neighbours_Å": {"Ti–Br": 2.59}, "neighbours": {"Ti": "6 Br at 2.59 Å and 2 Ti at 3.09 Å [TiBr₆ octahedron]", "Br": "2 Ti at 2.59 Å (73° apart)"}, "lowest_mixture_of_other_formulas": [{"formula": "Ti3Br8", "space_group": "C2/m", "share_of_atoms": 0.688, "formation_energy_eV_per_atom": -1.434, "structure_is_from": "our own calculations"}, {"formula": "TiBr4", "space_group": "C2/c", "share_of_atoms": 0.312, "formation_energy_eV_per_atom": -1.248, "structure_is_by_analogy": true}], "energy_above_that_mixture_meV_per_atom": -37}, "measured": ["Measured on TiBr3 (phase not stated): density 4.4 g/cm³.", "Measured on TiBr3 (phase not stated): density 4.24 g/cm³ (293 K, pycnometry).", "Measured on TiBr3 (phase not stated): formation enthalpy -550.2 kJ/mol (298.15 K).", "Measured on TiBr3 (BiI3 type, R-3): formation enthalpy -131.5 kcal/mol (298 K).", "Measured on TiBr3 (phase not stated): formation enthalpy -1.421 eV/atom (298 K).", "Measured on TiBr3 (R-3): volume 28.21 Å³/atom (diffraction)."], "notes_on_the_results": {"notes": ["Through its 6 Br, Ti shares faces with 2 Ti.", "The strongest bonds, judged by their lengths, form chains, and the shortest contact between those is Br–Br at 3.91 Å.", "The crystal lies 20 meV per atom above another structure of this formula, a measured one (COD 1535702) in space group P-1. That structure has a formation energy of −1.432 eV per atom and 28.4 Å³ per atom, and is listed with 8 atoms in its primitive cell. On its own mesh of k-points, that structure's gap is 1.6 eV in r²SCAN+U+rVV10 (a full calculation may find another magnetic order, and a gap that differs by about 1 eV).", "The TiBr₄ in the mixture lies 12 meV per atom below a measured form, which is in space group Pa-3 (COD 1535632).", "Occupations of the d shells' natural orbitals, out of 1 for each spin, with U = 1.4 eV on Ti: Ti, majority 0.95, 0.28 × 2, 0.10 × 2 and minority 0.25 × 2, 0.11, 0.09 × 2.", "The electrons with a U may settle in several states, and this is the lowest that a search found in this cell."]}, "run_times": {"relaxation_and_ground_state": ["r²SCAN+U+rVV10 single point, 12 runs: from 6 s (8 atoms, 5×5×5 k-mesh, light settings) to 15 s (8 atoms, 6×6×6 k-mesh, spin-polarised, light settings) on 4 vCPUs (AMD EPYC), summing to 2.2 min.", "r²SCAN+U+rVV10 single point, 5 runs (spin-polarised, light settings): from 8 s (16 atoms, 75 k-points) to 23 s (32 atoms, 60 k-points) on 16 vCPUs (AMD EPYC), summing to 66 s.", "r²SCAN+U+rVV10 search for the lowest filling of the orbitals, 2 runs (spin-polarised, light settings): 23 s (16 atoms, 8 k-points) and 2.4 min (8 atoms, 3×3×3 k-mesh) on 4 vCPUs (AMD EPYC).", "r²SCAN+U+rVV10 relaxation, 5 runs (spin-polarised): from 7 s (8 atoms, 5×5×5 k-mesh, 2 steps) to 16 s (16 atoms, 18 k-points, 6 steps) on 16 vCPUs (AMD EPYC), summing to 63 s.", "r²SCAN+U+rVV10 single point with band energies, 3 runs (16 atoms, 90 k-points, spin-polarised): from 13 s (bands at 14 k-points) to 19 s (bands at 57 k-points) on 16 vCPUs (AMD EPYC), summing to 48 s.", "Together these used 67 vCPU-minutes."]}}